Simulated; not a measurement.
{"formula": "AgCr(SO4)2", "space_group": "C2/m", "property": "band gap", "method": {"name": "HSE06, without phonons or spin–orbit coupling", "program": "dft", "known_error": "In our tests on 44 magnetic insulators of 3d metals, HSE06 missed the measured gap, mostly an edge of absorption, by 0.7 eV on average, and was usually too wide."}, "notes": ["Whether the gap is direct is judged in the zone of the magnetic cell, which is twice as large as the crystal's primitive cell and folds its bands.", "Excitations within a partly filled d shell can absorb light far below this gap.", "The remaining notes are on the crystal's structure and ground state.", "r²SCAN+U can choose the wrong magnetic order, or give one to a crystal that really has none."], "values": {"band_gap_eV": 4.19, "gap_type": "direct", "least_direct_gap_eV": 4.19, "sizes_of_the_largest_moments_within_atomic_spheres_μB": {"Cr": 2.45}}, "structure": {"cell": {"a": 7.998, "b": 5.16, "c": 7.249, "beta": 91.18}, "sites": [["Ag", "2a", 0, 0, 0], ["Cr", "2c", 0, 0, 0.5], ["S", "4i", 0.3597, 0, 0.7135], ["O", "4i", 0.2401, 0, 0.5556], ["O", "4i", 0.2852, 0, 0.893], ["O", "8j", 0.0305, 0.2657, 0.3044]], "relaxed_in": "r²SCAN+U (U = 1 eV on Cr)", "starting_structure": "a calculated one from the Materials Project"}, "ground_state": {"method": "r²SCAN+U", "program": "dft", "energy_above_hull_meV_per_atom": 0, "band_gap_eV": 2.65, "magnetic_order": "antiferromagnetic"}, "run_times": {"this_property": ["HSE06 single point with band energies (24 atoms, 30 k-points, bands at 9 k-points, spin-polarised): 71 s on 16 vCPUs (AMD EPYC)."]}}